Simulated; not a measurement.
{"formula": "Ca5Co2N6", "space_group": "C2/c", "property": "refractive index and optical absorption", "method": {"name": "r²SCAN by independent particles, moved to HSE06's gap, without excitons, local fields, phonons or spin–orbit coupling", "program": "dft", "known_error": "We have no test on magnets, and in our tests on 54 other crystals with direct gaps over 1.2 eV, it missed the refractive index measured below the gap by 3% on average."}, "notes": ["HSE06 can open a false gap in a magnetic chalcogenide, pnictide or intermetallic compound of V, Cr, Fe, Co or Ni that is really a metal, or make a real gap far too wide: in one of our tests three times the measured one.", "The onsets share the error of HSE06's gap. In our tests on 44 magnetic insulators of 3d metals, HSE06 missed the measured gap, mostly an edge of absorption, by 0.7 eV on average, and was usually too wide.", "The remaining notes are on the crystal's structure and ground state.", "r²SCAN can choose the wrong magnetic order, or give one to a crystal that really has none."], "caution": "Some of these results are doubtful; see the notes after them.", "values": {"refractive_index_at_long_wavelengths": 2.79, "electronic_permittivity": 7.79, "refractive_index_at_589_nm": 3.15, "refractive_index_at_589_nm_by_polarisation": {"at 5° from a": 2.69, "along b": 3.13, "nearly perpendicular to the ab plane": 3.64}, "birefringence_at_long_wavelengths": 0.231, "birefringence_at_589_nm": 0.941, "abbe_number": null, "onset_of_direct_absorption_at_1_per_μm_eV": 1.78, "onset_above_band_gap_eV": 0.12, "onset_of_direct_absorption_at_10_per_μm_eV": 1.87, "direct_absorption_at_589_nm_per_μm": 15, "efficiency_of_an_ideal_solar_cell_0.5_μm_thick_by_direct_absorption_percent": 25.6}, "structure": {"cell": {"a": 9.979, "b": 6.065, "c": 12.632, "beta": 102.53}, "sites": [["Ca", "4e", 0, 0.133, 0.25], ["Ca", "8f", 0.0672, 0.2418, 1.0007], ["Ca", "8f", 0.158, 0.3928, 0.7247], ["Co", "8f", 0.2233, 0.3693, 0.427], ["N", "8f", 0.049, 0.4624, 0.3719], ["N", "8f", 0.1427, 0.0337, 0.6451], ["N", "8f", 0.2214, 0.0556, 0.4269]], "relaxed_in": "r²SCAN", "starting_structure": "a calculated one from the Materials Project"}, "ground_state": {"method": "r²SCAN", "program": "dft", "energy_above_hull_meV_per_atom": 83, "magnetic_order": "antiferromagnetic"}, "notes_on_the_results": {"notes": ["Every transition is moved up by 1.21 eV, which makes the least direct gap 1.73 eV, as in HSE06. The band gap in HSE06 is 1.66 eV, and without phonons nothing is absorbed between the two.", "The transition across r²SCAN's least direct gap is forbidden or nearly so: its Kane energy 2|p|²/m is under 0.01 eV. The first transition at that point whose mean Kane energy is 1 eV or more lies 2.19 eV higher.", "Some polarisation reaches 1 per μm at 1.77 eV, and at 1.86 eV all of them do, a spread of 0.09 eV. The first polarisation lies along b and the last along c, 90° apart.", "Up to 9 eV, the mean ε₂, smoothed by 0.1 eV, has 5 peaks, of which the lowest in energy and the most prominent are 7.7 at 2.6 eV, 8.2 at 3.2 eV, 6.2 at 6.3 eV and 4.8 at 8.2 eV.", "Light of 589 nm lies above the direct gap, so the index there is the real part of a complex one, which we haven't tested and which can change fast with the wavelength. The mean index doesn't rise from 656 nm to 486, where it is 3.77 and 3.16, so it has no Abbe number.", "Sunlight (AM1.5G) offers 23.7 mA/cm² above the band gap of 1.66 eV, of which a film 500 nm thick on a mirror, with no reflection at its front, absorbs 20.4 by direct transitions. With only the radiative loss of a perfect absorber with that gap, a film's efficiency would be 25.6%. That is as uncertain as the absorption near the edge.", "The shift exceeds the gap that it corrects, so the strength of the absorption near the edge is uncertain. Where that absorption is strong, the index is uncertain too, even at long wavelengths. In a magnet one shift for all transitions is crude, and those within an ion's own shell, which colour many such crystals, are missing.", "The remaining notes are on the crystal's structure and ground state.", "Without a U, the gap in r²SCAN of a compound with moments on an open d shell can be several times too narrow."]}, "run_times": {"this_property": ["HSE06 single point with band energies (52 atoms, 12 k-points, bands at 10 k-points, spin-polarised): 1.8 min on 32 vCPUs (AMD EPYC).", "r²SCAN single point with independent-particle optics (52 atoms, 60 k-points, 30-point k-mesh for the optics, 526 bands, k·p interpolation between the k-points, spin-polarised): 4.0 min on 16 vCPUs (AMD EPYC).", "r²SCAN single point with independent-particle optics (52 atoms, 60 k-points, 1 k-point for the optics, 207 empty bands, spin-polarised): 3.9 min on 16 vCPUs (AMD EPYC).", "Together these used 3.0 vCPU-hours."]}}